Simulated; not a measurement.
{"formula": "EuFe4Al8", "space_group": "I4/mmm", "property": "orbital make-up of the electronic states", "method": {"name": "r²SCAN, with Löwdin's projections of the states", "program": "our DFT code", "known_error": "In our tests on 61 crystals, our DFT code and VASP agreed within 0.05 eV on a centre and 1 point on a share nine times in ten, but another choice of orbitals often changes a share by 10 to 60% of itself, and typically moves a centre by 0.1 eV, or by 0.3 for an early metal's d and 0.7 for a metal's p."}, "notes": ["Our DFT code projects the states on free atoms' orbitals, made orthogonal by Löwdin's method, and our own script averages over energy, so counts and shares are approximate.", "A shell's centre is the mean energy of the middle 80% of its filled states, over all its element's atoms, and its marks are the means around their 10% and 90% points. Its count includes its share of the bonds, so a formally empty shell has one too.", "Energies are from the Fermi level, and states are counted down to −12 eV, or −17 for Eu 5d and Al 3p. A shell may have gaps between its marks, so its centre is a mean and needn't be a level. Weight in a distant band can pull a mark far out, and the centre too.", "Densities of states are of both spins, and are converged to about 5%, except beside narrow peaks and in dips. Those at the Fermi level are averaged over about 0.1 eV, so beside a steep edge they take in its tail.", "The rest of the states lies in shells that aren't named, such as most elements' outer s, or in no orbital, as between the atoms. Most metals' empty p shells aren't projected on, so their neighbours' counts and shares take in part of that weight.", "The d shell of Eu is wide enough to take in part of the neighbours' states, so its weight in the filled states and at the Fermi level can be too high.", "These states are calculated without spin–orbit coupling, which would split Eu 4f.", "The remaining notes are on the crystal's structure and ground state.", "r²SCAN puts Eu's filled 4f levels too high, which narrows the gap of a compound of divalent Eu or closes it, and its volume can be 5% too small. It also binds trivalent Eu too weakly, by about 0.6 eV for each Eu atom beyond its usual error, in our test against measurement.", "r²SCAN can give a metal moments that are too large, or that the real one lacks, and can choose the wrong order."], "structure": {"cell": {"a": 8.8, "c": 5.015}, "sites": [["Eu", "2a", 0, 0, 0], ["Fe", "8f", 0.25, 0.25, 0.25], ["Al", "8i", 0.3421, 0, 0], ["Al", "8j", 0.2747, 0.5, 0]], "relaxed_in": "r²SCAN", "starting_structure": "a calculated one from the Materials Project"}, "values": {"filled_shells": {"Eu 5d": {"electrons_per_atom": 2.4, "centre_eV": -2.87, "lower_mark_eV": -6.9, "upper_mark_eV": -0.6}, "Eu 4f": {"electrons_per_atom": 6.7, "centre_eV": -0.4, "lower_mark_eV": -0.7, "upper_mark_eV": -0.2}, "Fe 3d": {"electrons_per_atom": 6.9, "centre_eV": -2.33, "lower_mark_eV": -4.2, "upper_mark_eV": -0.7}, "Al 3p": {"electrons_per_atom": 2.2, "centre_eV": -3.69, "lower_mark_eV": -7.8, "upper_mark_eV": -0.9}}, "states_at_the_fermi_level_per_eV_per_atom": 0.57, "mean_states_per_eV_per_atom_in_ranges_from_the_fermi_level": {"−1.5 to 0 eV": 0.94, "−0.3 to 0 eV": 0.92, "0 to 0.3 eV": 0.52, "0 to 1.5 eV": 0.45}, "shares_at_the_fermi_level_percent": {"Fe 3d": 51, "Al 3p": 21, "Eu 4f": 15, "Eu 5d": 6, "the rest": 8}, "states_at_the_fermi_level_per_eV_per_atom_of_its_element": {"Eu 5d": 0.48, "Eu 4f": 1.09, "Fe 3d": 0.94, "Al 3p": 0.19}}, "ground_state": {"method": "r²SCAN", "program": "our DFT code", "energy_above_hull_meV_per_atom": 0, "magnetic_order": "ferrimagnetic"}, "notes_on_the_results": {"notes": ["Within 1.5 eV of the Fermi level the density of states, per eV and atom and averaged over about 0.1 eV, is highest (1.88) at −0.40 eV. It stays above half of that from −0.58 to −0.18 eV. Within 1.5 eV of the Fermi level it is lowest (0.40) at +0.95 eV."]}, "run_times": {"this_property": ["Our DFT code, r²SCAN single point with density of states (13 atoms, 8×8×8 k-mesh, 15×15×15 k-mesh for the density of states, spin-polarised): 55 s on 16 vCPUs (AMD EPYC)."]}}